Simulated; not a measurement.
{"formula": "Bi12MnO20", "space_group": "C2", "property": "surface energy and band edges", "of": {"face": "(1 1 0)", "terminations": ["half a plane of Bi, with 3 O at 0.89 Å beneath it as cut", "half a plane of Bi, with O at 0.76 Å beneath it as cut"]}, "method": {"name": "r²SCAN+U (U = 1.7 eV on Mn) on a slab", "program": "dft"}, "notes": ["The cut leaves half of one plane on each side, and a face that ends in a whole plane can have very different values.", "The cut breaks 8.1 Bi–O (2.18 to 2.63 Å) bonds per nm², besides 2.7 Bi–O (2.71 to 2.87 Å) contacts, for the two new faces together.", "The slab's two sides differ, so its energy and stress are their means, and any pair of numbers is in the order of the terminations.", "In the slab, the orbitals that have a U started from the crystal's own filling. The free atoms were slightly shaken. The outer ions' other fillings weren't searched, and one may lie lower.", "The slab is bare and stoichiometric. A learned potential (PET-OMat) chose its cut and starting positions, from which r²SCAN+U relaxed it, with its middle held.", "The values leave out spin–orbit coupling.", "The remaining notes are on the crystal's structure and ground state.", "In our tests on oxides, the gap in r²SCAN with a U missed measured ones by 0.5 eV on average, and was about as often too wide as too narrow.", "r²SCAN+U can choose the wrong magnetic order, or give one to a crystal that really has none.", "With a U, an order of the d orbitals can distort a crystal far more than it really does."], "caution": "Some of these results are doubtful; see the notes after them.", "structure": {"cell": {"a": 14.441, "b": 10.194, "c": 10.191, "beta": 134.83}, "sites": [["Bi", "4c", 0.0167, 0, 0.3354], ["Bi", "4c", 0.019, 0.648, 0.7005], ["Bi", "4c", 0.1744, 0.3089, 0.8511], ["Bi", "4c", 0.1761, 0.1439, 0.1942], ["Bi", "4c", 0.1786, 0.5048, 0.1616], ["Bi", "4c", 0.1881, 0.343, 0.5124], ["Mn", "2a", 0, 0.8256, 0], ["O", "4c", 0.0092, 0.4593, 0.258], ["O", "4c", 0.014, 0.1892, 0.7645], ["O", "4c", 0.0999, 0.9261, 0.0028], ["O", "4c", 0.1093, 0.7437, 0.2239], ["O", "4c", 0.1312, 0.071, 0.6204], ["O", "4c", 0.1351, 0.5761, 0.6473], ["O", "4c", 0.1955, 0.6336, 0.002], ["O", "4c", 0.197, 0.0244, 0.3955], ["O", "4c", 0.2463, 0.3166, 0.3765], ["O", "4c", 0.2457, 0.3399, 0.1115]], "relaxed_in": "r²SCAN+U (U = 1.7 eV on Mn)", "starting_structure": "a measured one from the Crystallography Open Database", "slab": {"atoms": 66, "thickness_A": 14.4, "surface_cell": {"a": 8.84, "b": 8.84, "gamma": 70.4}}}, "values": {"mean_surface_energy_J_per_m2": null, "ionisation_energy_eV": null, "electron_affinity_eV": null}, "ground_state": {"method": "r²SCAN+U", "program": "dft", "energy_above_hull_meV_per_atom": 23, "magnetic_order": "ferromagnetic", "kind_of_order_is_decided_in_this_method": false}, "notes_on_the_results": {"notes": ["The slab, or the cell that it's set against, may not have kept the crystal's state of spins and orbitals. So its figures are unreliable, and none is given as a value.", "The remaining notes are on the crystal's structure and ground state.", "An atom of Mn has a shortest bond of 1.75 Å, against 1.91 in the starting structure. So it may have ended in a lower spin state than the real crystal's, and then the structure, moments and gap aren't the real one's.", "The crystal's relaxation began in space group I23 with 33 atoms in the primitive cell, and didn't keep that symmetry.", "The magnetic order is undecided, since the lowest states are too close to rank with confidence. The spins lie 8.8 Å or more apart and hardly couple, so they would be paramagnetic at all but the lowest temperatures.", "The gap depends on the order: in r²SCAN+U and on the same k-points, another state, with opposed spins and no net moment, has a gap that is 0.06 eV wider."], "on_the_method": {"known_error": "None applies, since it gives no value."}}, "run_times": {"this_property": ["The learned potential PET-OMat, first guess at the structure, which DFT may not use (33 atoms): 15 s on 4 vCPUs (AMD EPYC).", "The learned potential PET-OMat, screening and relaxations of candidate slabs, 5 runs: from 97 s (at most 96 atoms, 1 face) to 16 min (at most 200 atoms, 12 faces) on 16 vCPUs (AMD EPYC), summing to 26 min.", "r²SCAN+U relaxation in a fixed cell, 6 runs (spin-polarised): from 2.4 min to 2.9 min (both of those: 33 atoms, 36 k-points, 8 steps) on 16 vCPUs, summing to 16 min.", "r²SCAN+U single point, 8 runs (spin-polarised): from 68 s (66 atoms, 9 k-points, cell with vacuum) to 14 min (33 atoms, 441 k-points) on 16 vCPUs, summing to 31 min.", "r²SCAN+U single point (99 atoms, 49 k-points, spin-polarised, cell with vacuum): 7.8 min on 32 vCPUs (AMD EPYC).", "r²SCAN+U single point with band energies (33 atoms, 18 k-points, bands at 1 k-point, spin-polarised): 39 s on 16 vCPUs (Intel Xeon).", "HSE06 single point with band energies (33 atoms, 18 k-points, bands at 3 k-points, spin-polarised): 2.8 min on 32 vCPUs (AMD EPYC).", "Together these used 25 vCPU-hours.", "These runs were for 3 cuts of its faces together."]}}